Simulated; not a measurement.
{"material": "amorphous Al₀.₆Ga₀.₄O₁.₅ on monolayer MoS₂", "family": "amorphous insulators on monolayer channels", "design": {"channel": "MoS2", "host": "Al", "guest": "Ga", "share": 0.4, "nitrogen": 0}, "what": "one periodic stack of amorphous Al₀.₆Ga₀.₄O₁.₅ and monolayer MoS₂, with two interfaces", "formula": "Al32Ga22Mo12H8O85S24", "method": "A stack is periodic, with one perfect trigonal prismatic sheet of 12 formula units between the two faces of a film of the insulator. The film was melted and quenched alone by the learned potential PET-MAD, with every mass set to 25 u, and four hydrogens on each face, which extra anions balance (two H₂O in an oxide). Restraints kept it within 21 Å, the anions apart, and each hydrogen on an anion near its face. That potential, with D3's dispersion, laid the sheet on the film and set the stack's height. Then r²SCAN+rVV10 relaxed its atoms for up to about eight steps at Γ, and r²SCAN at one other k-point lined up the sheet and the film's middle by the potentials at their atoms. The insulator's edges are medians over 6 cells of the glass alone, which PET-MAD quenched and r²SCAN relaxed. They are from PBE0 with 1/ε∞ of exact exchange, in one snapshot of PET-MAD's zero-point and 300 K vibrations. The sheet is cut from the 2H crystal, as r²SCAN+rVV10 relaxes that. Its edges are the free sheet's in HSE06, each moved as spin–orbit coupling moves r²SCAN's. The code is our DFT code, but for the crystal, the spin–orbit shifts and the glass's ε∞, which are VASP's.", "check_against_measurements": {"summary": "This method failed its check, against 20 barriers for holes by photoemission on MoS₂ and WS₂ of one or more layers. A change of insulator was 1.31 eV off (root mean square), where 0.5 was allowed and predicting no change gives 1.28. The values were 1.0 eV off, and the worst, one each of TiO₂ and ZnO, 2.5 eV. Three changes of channel on silica were 0.95 eV off, against 0.57. Six conduction edges by internal photoemission were from 0.4 eV too low to 1.4 eV too high. These figures are from before hydrogen was tethered to the anions in the melt. The channel's gap, which the barrier for electrons subtracts, is unchecked, as are the density, the permittivity and the bonds.", "properties": {}}, "caveats": ["The barriers rest on the dipoles of the film's faces, which the potential and the assumed amount of hydrogen set, and the standard errors leave that out. The potential feels no long-range field, and nothing keeps a film unpolarised. So a stack's barriers are for the film's middle, between faces whose own can differ by 2 eV. An insulator that is grown on a sheet may meet it quite differently, and its screening of the sheet's gap isn't included.", "A stack has a gap if r²SCAN gives it over 0.3 eV at its one k-point. The others are averaged in, and the mean is unsound if they are the majority.", "By our own rule, a cell is partly crystallised if its cations' strongest Bragg peak is over half a perfect crystal's. Glassy ones have 0.15 to 0.4 of it, and some lie between.", "The hybrid's gaps of these glasses can miss those of real films by about 2 eV either way. Silica's is 9.9 eV against a measured 8.9 (Afanas'ev and Stesmans, 2000).", "The quick quench leaves defects in some films, such as molecules of water, or silicon with under four anions."], "against_photoemission": "This very pair wasn't compared. In the check's Al₂O₃ on monolayer MoS₂, the insulator's conduction edge over the channel's valence edge is 0.31 eV above one group's measured value, and the barrier for holes is 0.61 eV below one group's measured value. In the check's Al₂O₃ on multilayer MoS₂, the barrier for holes is within 0.1 eV of the median of 2 series of measurements (whose values span 0.0 eV). In the check's Al₀.₇₁Hf₀.₂₉O₁.₆₅ on multilayer MoS₂, the barrier for holes is 0.25 eV below one group's measured value. This design may miss by another amount.", "this_stack": {"electron_barrier_ev": 1.158, "hole_barrier_ev": 2.839, "r2scan_gap_at_one_k_point_ev": 2.113}, "mean_of_all_stacks": {"electron_barrier_ev": 1.275, "hole_barrier_ev": 2.723, "percent_with_a_gap": 100.0}, "partly_crystallised": false, "strongest_bragg_peak_of_the_cations": 0.169, "closest_pair_across_without_hydrogen": {"atoms": "S–O", "angstrom": 2.95}, "hydrogens_on_no_anion": 0, "oxygens_with_two_or_more_hydrogens": 0, "quench_ps": 15.0, "structure_from_learned_potential": {"lattice_angstrom": [[11.0, 0.0, 0.0], [-5.5, 9.526, 0.0], [0.0, 0.0, 26.628]], "sites_fractional": [["Mo", 0.1631, 0.6585, 0.0663], ["S", 0.83, 0.3255, 0.007], ["S", 0.8303, 0.3286, 0.1231], ["Mo", 0.3302, 0.9911, 0.0669], ["S", 0.9984, 0.6598, 0.0073], ["S", 0.9958, 0.6586, 0.1241], ["Mo", 0.1642, 0.1587, 0.0662], ["S", 0.8305, 0.8245, 0.0071], ["S", 0.8296, 0.8243, 0.1239], ["Mo", 0.3302, 0.4917, 0.0663], ["S", 0.9973, 0.1583, 0.0074], ["S", 0.9955, 0.1577, 0.1234], ["Mo", 0.496, 0.824, 0.0661], ["S", 0.1642, 0.4925, 0.0079], ["S", 0.1625, 0.4911, 0.1243], ["Mo", 0.4971, 0.3251, 0.0662], ["S", 0.1646, 0.9921, 0.0079], ["S", 0.1625, 0.9916, 0.1249], ["Mo", 0.6633, 0.658, 0.0655], ["S", 0.3303, 0.3257, 0.0079], ["S", 0.3307, 0.3256, 0.1246], ["Mo", 0.8295, 0.9903, 0.0654], ["S", 0.4957, 0.6579, 0.0077], ["S", 0.4975, 0.6583, 0.1243], ["Mo", 0.6639, 0.1587, 0.0657], ["S", 0.33, 0.825, 0.0081], ["S", 0.3301, 0.8244, 0.1248], ["Mo", 0.8304, 0.4934, 0.065], ["S", 0.4962, 0.1565, 0.0085], ["S", 0.4986, 0.1593, 0.1248], ["Mo", 0.9967, 0.8248, 0.0659], ["S", 0.6627, 0.4915, 0.0072], ["S", 0.6645, 0.4929, 0.1241], ["Mo", 0.9963, 0.3255, 0.0655], ["S", 0.6623, 0.9907, 0.0075], ["S", 0.6637, 0.9915, 0.124], ["Al", 0.7118, 0.3746, 0.2969], ["Ga", 0.362, 0.8617, 0.8065], ["O", 0.8512, 0.122, 0.5987], ["O", 0.043, 0.4002, 0.5943], ["O", 0.1681, 0.2281, 0.6341], ["O", 0.565, 0.0295, 0.4046], ["Al", 0.6705, 0.1531, 0.7046], ["O", 0.4513, 0.8255, 0.4777], ["O", 0.5406, 0.1739, 0.4715], ["O", 0.4656, 0.2538, 0.9093], ["Al", 0.1885, 0.3766, 0.6069], ["O", 0.5588, 0.7558, 0.5513], ["O", 0.9607, 0.6031, 0.4373], ["O", 0.1348, 0.2326, 0.2318], ["Ga", 0.7643, 0.4731, 0.5669], ["O", 0.1724, 0.3132, 0.7434], ["Ga", 0.3538, 0.3435, 0.3718], ["Ga", 0.666, 0.9293, 0.3872], ["Al", 0.6459, 0.0518, 0.8187], ["O", 0.2786, 0.1495, 0.7209], ["O", 0.692, 0.3613, 0.8292], ["Ga", 0.4648, 0.4115, 0.5916], ["Al", 0.436, 0.0964, 0.4192], ["Ga", 0.8161, 0.3791, 0.7825], ["Ga", 0.7217, 0.7561, 0.5818], ["O", 0.2732, 0.6729, 0.5619], ["O", 0.974, 0.571, 0.542], ["Al", 0.7014, 0.1632, 0.4464], ["O", 0.2681, 0.5256, 0.3293], ["Al", 0.3884, 0.8251, 0.4159], ["O", 0.1701, 0.7925, 0.5003], ["O", 0.7057, 0.0629, 0.5013], ["O", 0.3022, 0.9272, 0.4213], ["O", 0.8513, 0.2101, 0.2195], ["O", 0.5649, 0.3488, 0.5569], ["O", 0.6165, 0.1369, 0.6369], ["Al", 0.3311, 0.8246, 0.5231], ["O", 0.3822, 0.1662, 0.2309], ["O", 0.3352, 0.167, 0.3897], ["Al", 0.1023, 0.5815, 0.5896], ["O", 0.4823, 0.4291, 0.7452], ["O", 0.2423, 0.8655, 0.7567], ["O", 0.7468, 0.9783, 0.3264], ["Ga", 0.1222, 0.8536, 0.6321], ["Al", 0.8532, 0.0794, 0.5366], ["Ga", 0.161, 0.5002, 0.393], ["O", 0.123, 0.0043, 0.3064], ["O", 0.7495, 0.0738, 0.8692], ["O", 0.9931, 0.2319, 0.3041], ["O", 0.1078, 0.6767, 0.6449], ["Ga", 0.9631, 0.2451, 0.743], ["O", 0.0293, 0.0561, 0.4094], ["O", 0.0679, 0.7071, 0.2851], ["O", 0.804, 0.9005, 0.5296], ["Ga", 0.8419, 0.2862, 0.6142], ["Al", 0.9955, 0.758, 0.5273], ["O", 0.8578, 0.959, 0.2384], ["O", 0.3518, 0.2481, 0.8229], ["Al", 0.3529, 0.6668, 0.6858], ["O", 0.2488, 0.6969, 0.8366], ["Ga", 0.829, 0.1801, 0.3366], ["O", 0.735, 0.6085, 0.6894], ["O", 0.827, 0.4514, 0.6294], ["O", 0.7568, 0.1736, 0.7711], ["O", 0.812, 0.8625, 0.6407], ["Ga", 0.5699, 0.1792, 0.5399], ["O", 0.0409, 0.8383, 0.6961], ["Ga", 0.9477, 0.4652, 0.4824], ["O", 0.8631, 0.4287, 0.2575], ["Al", 0.3258, 0.3584, 0.7791], ["Ga", 0.8557, 0.8008, 0.7018], ["Ga", 0.1786, 0.5451, 0.796], ["Ga", 0.8293, 0.0336, 0.6599], ["Ga", 0.0343, 0.2258, 0.4342], ["O", 0.3031, 0.4802, 0.8173], ["O", 0.4344, 0.802, 0.6402], ["Al", 0.4119, 0.6434, 0.5899], ["Al", 0.1478, 0.0273, 0.3744], ["O", 0.9975, 0.466, 0.3526], ["Ga", 0.4942, 0.2802, 0.7141], ["Ga", 0.2337, 0.1529, 0.2628], ["Al", 0.0279, 0.5385, 0.2884], ["O", 0.0711, 0.8417, 0.3776], ["O", 0.2189, 0.6799, 0.4114], ["O", 0.2098, 0.3533, 0.4048], ["Al", 0.0147, 0.8098, 0.3139], ["O", 0.9973, 0.3903, 0.7898], ["O", 0.4847, 0.7753, 0.3752], ["O", 0.8642, 0.2524, 0.6844], ["O", 0.669, 0.9823, 0.6987], ["Al", 0.1147, 0.7772, 0.4336], ["O", 0.3081, 0.9656, 0.6526], ["Al", 0.6253, 0.8389, 0.7405], ["Al", 0.5498, 0.5476, 0.6873], ["O", 0.768, 0.3019, 0.5478], ["O", 0.0567, 0.8761, 0.5765], ["Al", 0.1726, 0.365, 0.287], ["Al", 0.153, 0.1875, 0.6961], ["O", 0.5112, 0.5187, 0.3642], ["Al", 0.9158, 0.9457, 0.4633], ["O", 0.7272, 0.872, 0.4412], ["Al", 0.4517, 0.6318, 0.337], ["O", 0.5011, 0.6717, 0.7142], ["O", 0.7733, 0.8311, 0.7538], ["O", 0.061, 0.406, 0.4562], ["O", 0.8316, 0.7521, 0.3097], ["O", 0.9816, 0.8343, 0.4714], ["O", 0.4888, 0.3724, 0.6568], ["Al", 0.8657, 0.4773, 0.391], ["O", 0.2895, 0.5325, 0.6426], ["Al", 0.4631, 0.9718, 0.6257], ["O", 0.6926, 0.3394, 0.7202], ["O", 0.6995, 0.2303, 0.3271], ["Al", 0.3083, 0.0084, 0.7164], ["O", 0.9286, 0.5574, 0.739], ["O", 0.9693, 0.0914, 0.7097], ["O", 0.6024, 0.4315, 0.2744], ["Ga", 0.5171, 0.231, 0.8473], ["Al", 0.9513, 0.1378, 0.2427], ["Al", 0.7568, 0.8523, 0.2862], ["O", 0.589, 0.6943, 0.2928], ["O", 0.9879, 0.1261, 0.4938], ["O", 0.5413, 0.8815, 0.7891], ["O", 0.1315, 0.4836, 0.2508], ["Al", 0.6267, 0.8659, 0.4977], ["O", 0.7637, 0.5025, 0.3481], ["O", 0.4897, 0.1077, 0.7272], ["Al", 0.6615, 0.5748, 0.3165], ["O", 0.2848, 0.3009, 0.308], ["O", 0.2231, 0.627, 0.7314], ["O", 0.3328, 0.4448, 0.5633], ["O", 0.441, 0.9886, 0.5593], ["Ga", 0.102, 0.7016, 0.7193], ["O", 0.841, 0.1557, 0.4067], ["O", 0.7979, 0.6518, 0.5534], ["O", 0.5554, 0.6042, 0.6192], ["Al", 0.8046, 0.4975, 0.6895], ["O", 0.7898, 0.3498, 0.4403], ["O", 0.4816, 0.0481, 0.8332], ["H", 0.7688, 0.1476, 0.2008], ["H", 0.1053, 0.4625, 0.2159], ["H", 0.857, 0.3443, 0.2398], ["H", 0.4569, 0.2618, 0.2388], ["H", 0.7117, 0.0366, 0.9016], ["H", 0.5421, 0.3324, 0.9261], ["H", 0.3728, 0.5515, 0.8387], ["H", 0.3242, 0.252, 0.8573]]}, "structure_after_r2scan": {"lattice_angstrom": [[11.0, 0.0, 0.0], [-5.5, 9.526, 0.0], [0.0, 0.0, 26.628]], "sites_fractional": [["Mo", 0.1519, 0.6439, 0.0669], ["S", 0.8184, 0.3103, 0.0072], ["S", 0.8186, 0.3133, 0.1239], ["Mo", 0.319, 0.9769, 0.0676], ["S", 0.9869, 0.6455, 0.0078], ["S", 0.9843, 0.6432, 0.1253], ["Mo", 0.1525, 0.144, 0.0671], ["S", 0.8191, 0.8101, 0.008], ["S", 0.8181, 0.8096, 0.1254], ["Mo", 0.3188, 0.4765, 0.0671], ["S", 0.9857, 0.1431, 0.008], ["S", 0.9843, 0.143, 0.1248], ["Mo", 0.4848, 0.8099, 0.067], ["S", 0.1525, 0.4773, 0.0082], ["S", 0.1506, 0.4758, 0.1253], ["Mo", 0.4853, 0.3095, 0.0667], ["S", 0.1531, 0.9776, 0.0086], ["S", 0.1517, 0.9773, 0.1262], ["Mo", 0.6518, 0.6436, 0.0665], ["S", 0.3185, 0.3102, 0.0084], ["S", 0.3199, 0.3104, 0.1257], ["Mo", 0.8185, 0.9761, 0.0666], ["S", 0.4845, 0.6434, 0.0083], ["S", 0.4857, 0.6434, 0.1256], ["Mo", 0.6522, 0.1439, 0.0664], ["S", 0.3186, 0.8107, 0.0086], ["S", 0.3184, 0.8096, 0.126], ["Mo", 0.8188, 0.4781, 0.0657], ["S", 0.4845, 0.1415, 0.0087], ["S", 0.4872, 0.1442, 0.1257], ["Mo", 0.9855, 0.8107, 0.0669], ["S", 0.6509, 0.4767, 0.0076], ["S", 0.6527, 0.4771, 0.1251], ["Mo", 0.9846, 0.31, 0.0662], ["S", 0.6516, 0.9761, 0.008], ["S", 0.6525, 0.9774, 0.1253], ["Al", 0.7139, 0.3789, 0.2967], ["Ga", 0.3642, 0.8666, 0.8067], ["O", 0.8528, 0.1251, 0.5987], ["O", 0.0464, 0.4044, 0.5944], ["O", 0.1686, 0.2312, 0.6344], ["O", 0.5672, 0.0334, 0.4044], ["Al", 0.6729, 0.1571, 0.7045], ["O", 0.4555, 0.8305, 0.4775], ["O", 0.5456, 0.1796, 0.4711], ["O", 0.4654, 0.2567, 0.9092], ["Al", 0.1916, 0.3802, 0.6069], ["O", 0.5616, 0.7586, 0.5507], ["O", 0.9658, 0.6087, 0.4366], ["O", 0.1368, 0.2364, 0.2315], ["Ga", 0.768, 0.4765, 0.5666], ["O", 0.1744, 0.3153, 0.7437], ["Ga", 0.3578, 0.3484, 0.371], ["Ga", 0.671, 0.935, 0.3869], ["Al", 0.6479, 0.0559, 0.8184], ["O", 0.28, 0.1509, 0.7201], ["O", 0.6948, 0.3633, 0.8293], ["Ga", 0.4684, 0.4153, 0.5914], ["Al", 0.4397, 0.1015, 0.4188], ["Ga", 0.8185, 0.3827, 0.7822], ["Ga", 0.725, 0.7598, 0.5811], ["O", 0.2765, 0.6758, 0.5615], ["O", 0.9759, 0.5737, 0.5417], ["Al", 0.7056, 0.1683, 0.4458], ["O", 0.2725, 0.5303, 0.3287], ["Al", 0.3933, 0.8309, 0.4155], ["O", 0.1719, 0.7938, 0.5009], ["O", 0.7095, 0.0678, 0.501], ["O", 0.3066, 0.9327, 0.4236], ["O", 0.8463, 0.2066, 0.2224], ["O", 0.5683, 0.3517, 0.5571], ["O", 0.6189, 0.1404, 0.6371], ["Al", 0.3346, 0.8281, 0.5227], ["O", 0.3832, 0.1638, 0.2319], ["O", 0.339, 0.1709, 0.3887], ["Al", 0.1051, 0.5852, 0.5887], ["O", 0.4832, 0.4321, 0.745], ["O", 0.2449, 0.8673, 0.756], ["O", 0.7498, 0.9835, 0.3256], ["Ga", 0.1246, 0.8562, 0.6317], ["Al", 0.8574, 0.0846, 0.5364], ["Ga", 0.1653, 0.5058, 0.392], ["O", 0.1241, 0.0084, 0.3061], ["O", 0.7551, 0.0776, 0.8674], ["O", 0.997, 0.2359, 0.3042], ["O", 0.1111, 0.6797, 0.6442], ["Ga", 0.9656, 0.2497, 0.7425], ["O", 0.0326, 0.0603, 0.409], ["O", 0.0687, 0.7106, 0.2844], ["O", 0.8075, 0.9056, 0.5298], ["Ga", 0.8451, 0.2904, 0.6145], ["Al", 0.9986, 0.7624, 0.527], ["O", 0.863, 0.9612, 0.2382], ["O", 0.3547, 0.2518, 0.8225], ["Al", 0.356, 0.6709, 0.6854], ["O", 0.2489, 0.7012, 0.8363], ["Ga", 0.8318, 0.1853, 0.3356], ["O", 0.7362, 0.6112, 0.6898], ["O", 0.8295, 0.4556, 0.6295], ["O", 0.759, 0.1778, 0.7707], ["O", 0.8141, 0.8646, 0.6405], ["Ga", 0.5733, 0.1828, 0.5394], ["O", 0.0417, 0.8391, 0.6956], ["Ga", 0.9534, 0.4717, 0.4814], ["O", 0.8648, 0.4311, 0.2572], ["Al", 0.3281, 0.3628, 0.7796], ["Ga", 0.8575, 0.8033, 0.7017], ["Ga", 0.1805, 0.5494, 0.7959], ["Ga", 0.8309, 0.0352, 0.6595], ["Ga", 0.0379, 0.2304, 0.4333], ["O", 0.3052, 0.485, 0.8171], ["O", 0.4371, 0.806, 0.64], ["Al", 0.4151, 0.6459, 0.5893], ["Al", 0.1511, 0.0326, 0.3736], ["O", 0.0011, 0.4708, 0.3518], ["Ga", 0.4952, 0.2828, 0.714], ["Ga", 0.2356, 0.1563, 0.2622], ["Al", 0.0301, 0.5423, 0.2874], ["O", 0.0777, 0.8477, 0.3771], ["O", 0.2239, 0.6855, 0.4108], ["O", 0.213, 0.3571, 0.4038], ["Al", 0.0177, 0.8146, 0.3137], ["O", 0.0002, 0.3946, 0.7896], ["O", 0.4898, 0.7795, 0.3756], ["O", 0.867, 0.2589, 0.6846], ["O", 0.6725, 0.9865, 0.6988], ["Al", 0.1193, 0.7834, 0.4336], ["O", 0.3106, 0.9685, 0.6522], ["Al", 0.6282, 0.8429, 0.7407], ["Al", 0.5514, 0.5507, 0.6872], ["O", 0.7708, 0.3046, 0.5483], ["O", 0.0583, 0.8802, 0.5766], ["Al", 0.1758, 0.3687, 0.2865], ["Al", 0.1542, 0.1896, 0.6963], ["O", 0.5149, 0.5239, 0.3638], ["Al", 0.9198, 0.9509, 0.4626], ["O", 0.7315, 0.8771, 0.4411], ["Al", 0.4557, 0.6373, 0.3366], ["O", 0.5045, 0.6759, 0.714], ["O", 0.7768, 0.8358, 0.7537], ["O", 0.0652, 0.4106, 0.4556], ["O", 0.8343, 0.7569, 0.3108], ["O", 0.9859, 0.8399, 0.4713], ["O", 0.4904, 0.3757, 0.6568], ["Al", 0.8697, 0.4823, 0.3903], ["O", 0.2937, 0.5359, 0.6426], ["Al", 0.4659, 0.9755, 0.6254], ["O", 0.6936, 0.3429, 0.7202], ["O", 0.7014, 0.2356, 0.3282], ["Al", 0.311, 0.0109, 0.7161], ["O", 0.9305, 0.5607, 0.739], ["O", 0.9704, 0.0951, 0.7095], ["O", 0.6056, 0.4369, 0.2741], ["Ga", 0.5198, 0.2353, 0.8479], ["Al", 0.9536, 0.1398, 0.2429], ["Al", 0.7602, 0.8566, 0.2858], ["O", 0.5922, 0.6992, 0.2922], ["O", 0.9912, 0.1312, 0.4933], ["O", 0.5433, 0.8855, 0.7889], ["O", 0.1343, 0.4874, 0.2507], ["Al", 0.6305, 0.8704, 0.4974], ["O", 0.7672, 0.5074, 0.3479], ["O", 0.4921, 0.1104, 0.727], ["Al", 0.665, 0.5803, 0.3163], ["O", 0.2881, 0.3048, 0.3074], ["O", 0.2246, 0.6284, 0.7309], ["O", 0.3357, 0.448, 0.5632], ["O", 0.4441, 0.992, 0.559], ["Ga", 0.1038, 0.7036, 0.7186], ["O", 0.8432, 0.1589, 0.406], ["O", 0.801, 0.6552, 0.553], ["O", 0.5587, 0.6077, 0.6188], ["Al", 0.806, 0.5006, 0.6896], ["O", 0.7947, 0.3548, 0.44], ["O", 0.4841, 0.0523, 0.8332], ["H", 0.7641, 0.1437, 0.2035], ["H", 0.1138, 0.4703, 0.2152], ["H", 0.8576, 0.3455, 0.2399], ["H", 0.4586, 0.2607, 0.2369], ["H", 0.7267, 0.0355, 0.8999], ["H", 0.5408, 0.3331, 0.9273], ["H", 0.3711, 0.5507, 0.841], ["H", 0.3205, 0.248, 0.8565]]}, "definitions": "The barrier for holes is the channel's valence edge less the insulator's, and that for electrons is the insulator's conduction edge less the channel's. By our own rule, the glass's valence edge passes over one filled level for every 20 anions, which in oxides usually puts it 0.2 to 0.7 eV under the highest, and with nitrogen can put it further. Its conduction edge passes over up to as many empty levels that are spread over fewer than ten atoms.", "run_times": ["r²SCAN and HSE06 on the channel in our DFT code, 2 runs (3 to 12 atoms): 8 to 30 s each on 16 vCPUs (AMD EPYC, Intel Xeon).", "melt, quench and vibrations of the glass with PET-MAD, 6 runs (125 atoms): 2,132 to 4,314 s each on 4 vCPUs (AMD EPYC).", "r²SCAN relaxation of the glass in our DFT code, 6 runs (125 atoms): 94 to 353 s each on 16 vCPUs (AMD EPYC, Intel Xeon).", "levels of the glass in our DFT code, once with HSE06 and twice with dielectric-dependent PBE0, 6 runs (125 atoms): 272 to 484 s each on 16 vCPUs (AMD EPYC, Intel Xeon).", "melt and quench of the film with PET-MAD, 16 runs (147 atoms): 997 to 3,388 s each on 4 vCPUs (AMD EPYC, Intel Xeon).", "relaxation of the sheet on the film with PET-MAD and D3, 16 runs (183 atoms): 475 to 765 s each on 4 vCPUs (AMD EPYC).", "r²SCAN+rVV10 relaxation of the stack in our DFT code, 16 runs (183 atoms): 52 to 253 s each on 16 vCPUs (AMD EPYC, Intel Xeon)."]}